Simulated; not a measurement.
{"material": "amorphous B₁O₁.₂₉N₀.₁₄ on 4H-SiC", "family": "amorphous insulators on GaN and silicon carbide", "design": {"channel": "4H-SiC", "host": "B", "guest": null, "share": 0.3, "nitrogen": 0.1}, "what": "one periodic stack of amorphous B₁O₁.₂₉N₀.₁₄ and 4H-SiC(0001), with two interfaces", "formula": "B52C120H24N8O78Si120", "method": "Quenched from the melt with the learned potential PET-MAD, and partly relaxed in r²SCAN with the channel's inner planes held. The barriers use this stack's line-up, HSE06 edges for the channel, and dielectric-dependent PBE0 edges for the vibrating glass. The channel is two mirrored halves, whose backs are capped with hydrogen and face each other across a gap.", "check_against_measurements": {"summary": "Barriers for holes were compared with 18 photoemission values from three groups, mostly of simple oxides on GaN. A change of insulator within one group's values was 0.63 eV off, against 1.03 eV for predicting no change, but among the metal oxides alone it was hardly better than predicting no change. Barriers for electrons failed the same check (1.6 eV off, no better than no change), and oxynitrides, the interface's own dipole and the other properties are unchecked.", "properties": {"barrier for holes": {"bar": "missed, with an error in a change of 0.63 eV, where 0.5 was allowed and predicting no change gives 1.03", "least_change_taken_as_resolved": "0.65 eV"}}, "failed": {"barrier for electrons": "an error in a change of 1.63 eV, against a bar of 0.50 and 1.60 for predicting no change"}}, "known_limit": "Against 12 measured cases on GaN and SiC, ten of this method's conduction edges were within about 0.8 eV, as often high as low. MgO's was about 3 eV too low, and that of an oxide of Al and Ti 1.5 eV too high. So a change in the barrier for electrons between insulators was no better than predicting none.", "caveats": ["By our own rule, a cell is partly crystallised if its cations' strongest Bragg peak is over half a perfect crystal's. Glassy ones have 0.15 to 0.4 of it, and some lie between.", "The hybrid's gaps of these glasses can miss those of real films by about 2 eV either way. Silica's is 9.9 eV against a measured 8.9 (Afanas'ev and Stesmans, 2000), and MgO's barriers on GaN are 2.3 eV for holes and 0.1 for electrons, against a measured 1.2 and 2.8 (Supardan and colleagues, 2019)."], "quench_ps": 13.8, "partly_crystallised": false, "strongest_bragg_peak_of_the_cations": 0.266, "barriers_ev": {"electrons": 3.145, "holes": 3.04}, "r2scan_gap_at_one_k_point_ev": 2.582, "largest_force_left_ev_angstrom": 0.063, "structure_from_learned_potential": {"lattice_angstrom": [[9.228, 5.328, 0.0], [-9.228, 5.328, 0.0], [0.0, 0.0, 48.924]], "sites_fractional": [["Si", 0.0002, 0.507, 0.5605], ["Si", 0.167, 0.8418, 0.5597], ["Si", 0.9913, 0.9974, 0.56], ["Si", 0.1645, 0.3339, 0.5595], ["Si", 0.3352, 0.6755, 0.5595], ["Si", 0.3271, 0.1625, 0.5599], ["Si", 0.4946, 0.5047, 0.5609], ["Si", 0.6672, 0.8366, 0.5581], ["Si", 0.5004, 0.0025, 0.5584], ["Si", 0.6598, 0.3322, 0.5614], ["Si", 0.8288, 0.6727, 0.5609], ["Si", 0.8333, 0.1717, 0.5602], ["C", 0.1664, 0.6727, 0.5479], ["C", 0.3337, 0.0028, 0.5459], ["C", 0.1615, 0.1652, 0.5478], ["C", 0.3295, 0.5041, 0.5476], ["C", 0.5007, 0.8361, 0.546], ["C", 0.4942, 0.3348, 0.5488], ["C", 0.6621, 0.666, 0.5465], ["C", 0.8321, 0.0058, 0.5463], ["C", 0.6668, 0.171, 0.5475], ["C", 0.8289, 0.5021, 0.5494], ["C", 0.9975, 0.8347, 0.5469], ["C", 0.9996, 0.3387, 0.5477], ["Si", 0.1666, 0.6678, 0.5088], ["Si", 0.3332, 0.0004, 0.5081], ["Si", 0.1653, 0.1658, 0.5088], ["Si", 0.333, 0.501, 0.5088], ["Si", 0.5002, 0.8335, 0.508], ["Si", 0.4991, 0.3337, 0.5093], ["Si", 0.6657, 0.666, 0.5085], ["Si", 0.8334, 0.0013, 0.5083], ["Si", 0.6669, 0.1676, 0.5088], ["Si", 0.8322, 0.5004, 0.5095], ["Si", 0.9995, 0.8335, 0.5086], ["Si", 0.9999, 0.3343, 0.5088], ["C", 0.1667, 0.5, 0.4959], ["C", 0.3333, 0.8333, 0.4959], ["C", 0.1667, 1.0, 0.4959], ["C", 0.3333, 0.3333, 0.4959], ["C", 0.5, 0.6667, 0.4959], ["C", 0.5, 0.1667, 0.4959], ["C", 0.6667, 0.5, 0.4959], ["C", 0.8333, 0.8333, 0.4959], ["C", 0.6667, 1.0, 0.4959], ["C", 0.8333, 0.3333, 0.4959], ["C", 0.0, 0.6667, 0.4959], ["C", 0.0, 0.1667, 0.4959], ["Si", 0.1667, 0.5, 0.4572], ["Si", 0.3333, 0.8333, 0.4572], ["Si", 0.1667, 1.0, 0.4572], ["Si", 0.3333, 0.3333, 0.4572], ["Si", 0.5, 0.6667, 0.4572], ["Si", 0.5, 0.1667, 0.4572], ["Si", 0.6667, 0.5, 0.4572], ["Si", 0.8333, 0.8333, 0.4572], ["Si", 0.6667, 1.0, 0.4572], ["Si", 0.8333, 0.3333, 0.4572], ["Si", 0.0, 0.6667, 0.4572], ["Si", 0.0, 0.1667, 0.4572], ["C", 0.1667, 0.6667, 0.4443], ["C", 0.3333, 0.0, 0.4443], ["C", 0.1667, 0.1667, 0.4443], ["C", 0.3333, 0.5, 0.4443], ["C", 0.5, 0.8333, 0.4443], ["C", 0.5, 0.3333, 0.4443], ["C", 0.6667, 0.6667, 0.4443], ["C", 0.8333, 0.0, 0.4443], ["C", 0.6667, 0.1667, 0.4443], ["C", 0.8333, 0.5, 0.4443], ["C", 0.0, 0.8333, 0.4443], ["C", 0.0, 0.3333, 0.4443], ["Si", 0.1667, 0.6667, 0.4057], ["Si", 0.3333, 0.0, 0.4057], ["Si", 0.1667, 0.1667, 0.4057], ["Si", 0.3333, 0.5, 0.4057], ["Si", 0.5, 0.8333, 0.4057], ["Si", 0.5, 0.3333, 0.4057], ["Si", 0.6667, 0.6667, 0.4057], ["Si", 0.8333, 0.0, 0.4057], ["Si", 0.6667, 0.1667, 0.4057], ["Si", 0.8333, 0.5, 0.4057], ["Si", 0.0, 0.8333, 0.4057], ["Si", 0.0, 0.3333, 0.4057], ["C", 1.0, 0.5, 0.393], ["C", 0.1667, 0.8333, 0.393], ["C", 0.0, 0.0, 0.393], ["C", 0.1667, 0.3333, 0.393], ["C", 0.3333, 0.6667, 0.393], ["C", 0.3333, 0.1667, 0.393], ["C", 0.5, 0.5, 0.393], ["C", 0.6667, 0.8333, 0.393], ["C", 0.5, 1.0, 0.393], ["C", 0.6667, 0.3333, 0.393], ["C", 0.8333, 0.6667, 0.393], ["C", 0.8333, 0.1667, 0.393], ["Si", 1.0, 0.5, 0.3543], ["Si", 0.1667, 0.8333, 0.3543], ["Si", 0.0, 0.0, 0.3543], ["Si", 0.1667, 0.3333, 0.3543], ["Si", 0.3333, 0.6667, 0.3543], ["Si", 0.3333, 0.1667, 0.3543], ["Si", 0.5, 0.5, 0.3543], ["Si", 0.6667, 0.8333, 0.3543], ["Si", 0.5, 1.0, 0.3543], ["Si", 0.6667, 0.3333, 0.3543], ["Si", 0.8333, 0.6667, 0.3543], ["Si", 0.8333, 0.1667, 0.3543], ["C", 0.1667, 0.6667, 0.3414], ["C", 0.3333, 0.0, 0.3414], ["C", 0.1667, 0.1667, 0.3414], ["C", 0.3333, 0.5, 0.3414], ["C", 0.5, 0.8333, 0.3414], ["C", 0.5, 0.3333, 0.3414], ["C", 0.6667, 0.6667, 0.3414], ["C", 0.8333, 0.0, 0.3414], ["C", 0.6667, 0.1667, 0.3414], ["C", 0.8333, 0.5, 0.3414], ["C", 0.0, 0.8333, 0.3414], ["C", 0.0, 0.3333, 0.3414], ["H", 0.1667, 0.6667, 0.3195], ["H", 0.3333, 0.0, 0.3195], ["H", 0.1667, 0.1667, 0.3195], ["H", 0.3333, 0.5, 0.3195], ["H", 0.5, 0.8333, 0.3195], ["H", 0.5, 0.3333, 0.3195], ["H", 0.6667, 0.6667, 0.3195], ["H", 0.8333, 0.0, 0.3195], ["H", 0.6667, 0.1667, 0.3195], ["H", 0.8333, 0.5, 0.3195], ["H", 0.0, 0.8333, 0.3195], ["H", 0.0, 0.3333, 0.3195], ["Si", 0.0102, 0.5079, 0.9987], ["Si", 0.1723, 0.84, 0.003], ["Si", 0.9989, 0.9953, 0.0007], ["Si", 0.163, 0.3302, 0.9999], ["Si", 0.3302, 0.6662, 0.0007], ["Si", 0.3342, 0.1601, 0.9985], ["Si", 0.498, 0.4994, 0.9993], ["Si", 0.6687, 0.8349, 0.0006], ["Si", 0.5051, 0.0027, 0.0011], ["Si", 0.6643, 0.3305, 0.9992], ["Si", 0.8396, 0.6747, 0.9991], ["Si", 0.8397, 0.1711, 0.0007], ["C", 0.1682, 0.6704, 0.0141], ["C", 0.3393, 0.0025, 0.0147], ["C", 0.1679, 0.1647, 0.0113], ["C", 0.3312, 0.4982, 0.0122], ["C", 0.5004, 0.8327, 0.0123], ["C", 0.4983, 0.3325, 0.0119], ["C", 0.6677, 0.6661, 0.012], ["C", 0.8354, 0.0018, 0.0131], ["C", 0.6724, 0.1693, 0.0132], ["C", 0.8354, 0.5015, 0.0095], ["C", 0.002, 0.834, 0.0145], ["C", 0.003, 0.3382, 0.0132], ["Si", 0.1667, 0.6669, 0.052], ["Si", 0.3347, 0.001, 0.0523], ["Si", 0.1675, 0.1663, 0.0509], ["Si", 0.3327, 0.4992, 0.0512], ["Si", 0.4998, 0.8333, 0.0514], ["Si", 0.4992, 0.3328, 0.051], ["Si", 0.6669, 0.6663, 0.0511], ["Si", 0.8337, 0.0004, 0.0516], ["Si", 0.6678, 0.1674, 0.0516], ["Si", 0.8336, 0.5001, 0.0504], ["Si", 0.9999, 0.8333, 0.0522], ["Si", 0.0006, 0.3347, 0.0516], ["C", 0.1667, 0.5, 0.0642], ["C", 0.3333, 0.8333, 0.0642], ["C", 0.1667, 1.0, 0.0642], ["C", 0.3333, 0.3333, 0.0642], ["C", 0.5, 0.6667, 0.0642], ["C", 0.5, 0.1667, 0.0642], ["C", 0.6667, 0.5, 0.0642], ["C", 0.8333, 0.8333, 0.0642], ["C", 0.6667, 1.0, 0.0642], ["C", 0.8333, 0.3333, 0.0642], ["C", 0.0, 0.6667, 0.0642], ["C", 0.0, 0.1667, 0.0642], ["Si", 0.1667, 0.5, 0.1029], ["Si", 0.3333, 0.8333, 0.1029], ["Si", 0.1667, 1.0, 0.1029], ["Si", 0.3333, 0.3333, 0.1029], ["Si", 0.5, 0.6667, 0.1029], ["Si", 0.5, 0.1667, 0.1029], ["Si", 0.6667, 0.5, 0.1029], ["Si", 0.8333, 0.8333, 0.1029], ["Si", 0.6667, 1.0, 0.1029], ["Si", 0.8333, 0.3333, 0.1029], ["Si", 0.0, 0.6667, 0.1029], ["Si", 0.0, 0.1667, 0.1029], ["C", 0.1667, 0.6667, 0.1158], ["C", 0.3333, 0.0, 0.1158], ["C", 0.1667, 0.1667, 0.1158], ["C", 0.3333, 0.5, 0.1158], ["C", 0.5, 0.8333, 0.1158], ["C", 0.5, 0.3333, 0.1158], ["C", 0.6667, 0.6667, 0.1158], ["C", 0.8333, 0.0, 0.1158], ["C", 0.6667, 0.1667, 0.1158], ["C", 0.8333, 0.5, 0.1158], ["C", 0.0, 0.8333, 0.1158], ["C", 0.0, 0.3333, 0.1158], ["Si", 0.1667, 0.6667, 0.1544], ["Si", 0.3333, 0.0, 0.1544], ["Si", 0.1667, 0.1667, 0.1544], ["Si", 0.3333, 0.5, 0.1544], ["Si", 0.5, 0.8333, 0.1544], ["Si", 0.5, 0.3333, 0.1544], ["Si", 0.6667, 0.6667, 0.1544], ["Si", 0.8333, 0.0, 0.1544], ["Si", 0.6667, 0.1667, 0.1544], ["Si", 0.8333, 0.5, 0.1544], ["Si", 0.0, 0.8333, 0.1544], ["Si", 0.0, 0.3333, 0.1544], ["C", 1.0, 0.5, 0.1672], ["C", 0.1667, 0.8333, 0.1672], ["C", 0.0, 0.0, 0.1672], ["C", 0.1667, 0.3333, 0.1672], ["C", 0.3333, 0.6667, 0.1672], ["C", 0.3333, 0.1667, 0.1672], ["C", 0.5, 0.5, 0.1672], ["C", 0.6667, 0.8333, 0.1672], ["C", 0.5, 1.0, 0.1672], ["C", 0.6667, 0.3333, 0.1672], ["C", 0.8333, 0.6667, 0.1672], ["C", 0.8333, 0.1667, 0.1672], ["Si", 1.0, 0.5, 0.2059], ["Si", 0.1667, 0.8333, 0.2059], ["Si", 0.0, 0.0, 0.2059], ["Si", 0.1667, 0.3333, 0.2059], ["Si", 0.3333, 0.6667, 0.2059], ["Si", 0.3333, 0.1667, 0.2059], ["Si", 0.5, 0.5, 0.2059], ["Si", 0.6667, 0.8333, 0.2059], ["Si", 0.5, 1.0, 0.2059], ["Si", 0.6667, 0.3333, 0.2059], ["Si", 0.8333, 0.6667, 0.2059], ["Si", 0.8333, 0.1667, 0.2059], ["C", 0.1667, 0.6667, 0.2188], ["C", 0.3333, 0.0, 0.2188], ["C", 0.1667, 0.1667, 0.2188], ["C", 0.3333, 0.5, 0.2188], ["C", 0.5, 0.8333, 0.2188], ["C", 0.5, 0.3333, 0.2188], ["C", 0.6667, 0.6667, 0.2188], ["C", 0.8333, 0.0, 0.2188], ["C", 0.6667, 0.1667, 0.2188], ["C", 0.8333, 0.5, 0.2188], ["C", 0.0, 0.8333, 0.2188], ["C", 0.0, 0.3333, 0.2188], ["H", 0.1667, 0.6667, 0.2406], ["H", 0.3333, 0.0, 0.2406], ["H", 0.1667, 0.1667, 0.2406], ["H", 0.3333, 0.5, 0.2406], ["H", 0.5, 0.8333, 0.2406], ["H", 0.5, 0.3333, 0.2406], ["H", 0.6667, 0.6667, 0.2406], ["H", 0.8333, 0.0, 0.2406], ["H", 0.6667, 0.1667, 0.2406], ["H", 0.8333, 0.5, 0.2406], ["H", 0.0, 0.8333, 0.2406], ["H", 0.0, 0.3333, 0.2406], ["O", 0.8735, 0.0985, 0.6353], ["B", 0.1824, 0.3029, 0.7595], ["O", 0.2778, 0.1842, 0.8368], ["O", 0.9322, 0.514, 0.6786], ["B", 0.571, 0.4243, 0.6585], ["O", 0.8672, 0.185, 0.9669], ["O", 0.194, 0.6732, 0.9273], ["O", 0.3096, 0.6591, 0.9676], ["B", 0.5633, 0.1795, 0.8526], ["O", 0.5949, 0.6766, 0.9315], ["O", 0.1161, 0.2154, 0.7375], ["B", 0.1198, 0.6985, 0.7752], ["O", 0.259, 0.2699, 0.7778], ["O", 0.2444, 0.1141, 0.7144], ["O", 0.7161, 0.5133, 0.665], ["B", 0.2618, 0.9732, 0.9519], ["B", 0.5673, 0.7957, 0.6891], ["B", 0.1435, 0.0712, 0.8308], ["N", 0.0224, 0.3627, 0.6266], ["O", 0.2057, 0.3648, 0.6853], ["N", 0.3513, 0.1252, 0.9632], ["O", 0.452, 0.0394, 0.8565], ["O", 0.1944, 0.5177, 0.7201], ["O", 0.5307, 0.2735, 0.8405], ["B", 0.2514, 0.6511, 0.8786], ["B", 0.6706, 0.0112, 0.7197], ["O", 0.9889, 0.8531, 0.9269], ["B", 0.8523, 0.9306, 0.7229], ["O", 0.728, 0.6186, 0.756], ["B", 0.5303, 0.4007, 0.8901], ["O", 0.1985, 0.9979, 0.6334], ["B", 0.969, 0.4611, 0.6185], ["O", 0.017, 0.0143, 0.6569], ["O", 0.4809, 0.4942, 0.9661], ["B", 0.5015, 0.1556, 0.963], ["O", 0.1802, 0.8584, 0.9698], ["O", 0.1931, 0.8008, 0.7949], ["B", 0.3836, 0.1748, 0.7242], ["O", 0.706, 0.2253, 0.8587], ["O", 0.3057, 0.1317, 0.5932], ["O", 0.665, 0.8416, 0.6677], ["O", 0.7381, 0.3035, 0.6956], ["O", 0.9903, 0.9735, 0.9673], ["O", 0.457, 0.8789, 0.6327], ["O", 0.8033, 0.8456, 0.632], ["O", 0.4697, 0.4728, 0.8803], ["O", 0.6426, 0.1158, 0.7284], ["O", 0.1705, 0.4213, 0.7648], ["O", 0.1204, 0.9637, 0.8131], ["B", 0.104, 0.8601, 0.912], ["B", 0.9509, 0.8444, 0.9533], ["N", 0.4912, 0.9767, 0.5925], ["O", 0.4163, 0.215, 0.7508], ["B", 0.8181, 0.8347, 0.6003], ["O", 0.581, 0.536, 0.7174], ["O", 0.4756, 0.6522, 0.6931], ["B", 0.5059, 0.5427, 0.6951], ["N", 0.4581, 0.429, 0.6747], ["B", 0.3846, 0.5124, 0.8957], ["B", 0.6609, 0.7729, 0.6441], ["B", 0.9411, 0.1208, 0.8497], ["O", 0.1663, 0.3242, 0.5928], ["O", 0.447, 0.8552, 0.9261], ["B", 0.4394, 0.5509, 0.6176], ["B", 0.5204, 0.0194, 0.6209], ["B", 0.1292, 0.4083, 0.7013], ["B", 0.9974, 0.2461, 0.9543], ["O", 0.0487, 0.531, 0.9656], ["O", 0.9565, 0.9674, 0.5931], ["O", 0.5644, 0.8964, 0.7056], ["O", 0.8368, 0.126, 0.8334], ["B", 0.3625, 0.2313, 0.7749], ["B", 0.1838, 0.6236, 0.9528], ["B", 0.4813, 0.5493, 0.9411], ["B", 0.161, 0.0817, 0.6487], ["O", 0.9967, 0.2457, 0.9253], ["O", 0.5376, 0.3449, 0.6352], ["B", 0.3046, 0.82, 0.9169], ["O", 0.1184, 0.6077, 0.8692], ["O", 0.1956, 0.6518, 0.7594], ["B", 0.4243, 0.8348, 0.6053], ["B", 0.157, 0.8554, 0.8171], ["O", 0.586, 0.3344, 0.8996], ["B", 0.4468, 0.9382, 0.8742], ["O", 0.5761, 0.9637, 0.8851], ["O", 0.9952, 0.9724, 0.7215], ["O", 0.841, 0.1849, 0.5937], ["O", 0.2984, 0.4889, 0.6279], ["O", 0.8214, 0.7051, 0.5934], ["B", 0.1525, 0.7642, 0.8692], ["B", 0.3021, 0.3385, 0.6715], ["B", 0.2265, 0.9995, 0.6063], ["O", 0.1298, 0.3094, 0.9663], ["B", 0.4081, 0.2245, 0.8247], ["O", 0.5777, 0.1499, 0.6327], ["O", 0.6744, 0.848, 0.9678], ["O", 0.0305, 0.0733, 0.8446], ["B", 0.588, 0.2725, 0.6202], ["O", 0.6932, 0.9241, 0.9221], ["O", 0.6412, 0.3133, 0.5945], ["N", 0.2506, 0.9271, 0.9237], ["O", 0.0692, 0.7986, 0.887], ["O", 0.8039, 0.0262, 0.7251], ["O", 0.9797, 0.3391, 0.6989], ["B", 0.8525, 0.6335, 0.7635], ["B", 0.8374, 0.504, 0.6584], ["B", 0.8, 0.181, 0.856], ["O", 0.1776, 0.8689, 0.5931], ["O", 0.0105, 0.5274, 0.5936], ["O", 0.3533, 0.7018, 0.5935], ["O", 0.3684, 0.478, 0.9231], ["N", 0.311, 0.8116, 0.8834], ["N", 0.9716, 0.6469, 0.7705], ["B", 0.9034, 0.994, 0.6419], ["O", 0.4923, 0.1951, 0.7069], ["B", 0.9495, 0.2104, 0.9014], ["O", 0.2566, 0.2199, 0.6548], ["B", 0.9124, 0.2134, 0.6182], ["B", 0.6539, 0.815, 0.941], ["B", 0.5696, 0.9144, 0.9113], ["B", 0.6885, 0.6497, 0.731], ["B", 0.1812, 0.5298, 0.7478], ["O", 0.6909, 0.8391, 0.5909], ["O", 0.4292, 0.2191, 0.7976], ["O", 0.7515, 0.7851, 0.7206], ["B", 0.1668, 0.3967, 0.616], ["B", 0.8861, 0.3852, 0.6923], ["O", 0.6224, 0.2913, 0.9664], ["O", 0.1674, 0.8178, 0.8425], ["O", 0.3198, 0.5729, 0.882], ["O", 0.4773, 0.5093, 0.5941], ["B", 0.6245, 0.2055, 0.7109], ["O", 0.5478, 0.6538, 0.634], ["O", 0.8635, 0.7118, 0.9661], ["N", 0.9112, 0.1818, 0.8754], ["O", 0.5172, 0.0344, 0.9678], ["B", 0.1197, 0.1022, 0.7249], ["O", 0.8664, 0.4798, 0.6322]]}, "structure_after_r2scan": {"lattice_angstrom": [[9.228, 5.328, 0.0], [-9.228, 5.328, 0.0], [0.0, 0.0, 48.924]], "sites_fractional": [["Si", 0.0011, 0.5034, 0.561], ["Si", 0.1667, 0.8381, 0.5592], ["Si", 0.9918, 0.9952, 0.56], ["Si", 0.1662, 0.3315, 0.5595], ["Si", 0.3363, 0.6728, 0.5598], ["Si", 0.3268, 0.1594, 0.5601], ["Si", 0.4961, 0.5018, 0.561], ["Si", 0.6677, 0.8339, 0.5584], ["Si", 0.4999, 0.9998, 0.5586], ["Si", 0.6612, 0.3303, 0.5614], ["Si", 0.8299, 0.6702, 0.5607], ["Si", 0.8341, 0.1694, 0.5601], ["C", 0.1669, 0.6695, 0.5481], ["C", 0.334, 0.0006, 0.5459], ["C", 0.1622, 0.1629, 0.5477], ["C", 0.3311, 0.5022, 0.5478], ["C", 0.5012, 0.834, 0.5462], ["C", 0.4949, 0.3321, 0.5491], ["C", 0.6626, 0.6638, 0.5465], ["C", 0.8323, 0.0034, 0.5464], ["C", 0.6671, 0.1688, 0.5476], ["C", 0.8304, 0.5, 0.5496], ["C", 0.9981, 0.8327, 0.5467], ["C", 0.0008, 0.3363, 0.5478], ["Si", 0.1667, 0.6671, 0.509], ["Si", 0.3334, 0.0002, 0.5082], ["Si", 0.1653, 0.1651, 0.5088], ["Si", 0.3332, 0.5009, 0.5089], ["Si", 0.5003, 0.8331, 0.5082], ["Si", 0.499, 0.333, 0.5094], ["Si", 0.6656, 0.6655, 0.5086], ["Si", 0.8334, 0.001, 0.5084], ["Si", 0.6668, 0.167, 0.5088], ["Si", 0.8325, 0.5, 0.5096], ["Si", 0.9995, 0.8332, 0.5086], ["Si", 0.0001, 0.3339, 0.5089], ["C", 0.1667, 0.5, 0.4959], ["C", 0.3333, 0.8333, 0.4959], ["C", 0.1667, 1.0, 0.4959], ["C", 0.3333, 0.3333, 0.4959], ["C", 0.5, 0.6667, 0.4959], ["C", 0.5, 0.1667, 0.4959], ["C", 0.6667, 0.5, 0.4959], ["C", 0.8333, 0.8333, 0.4959], ["C", 0.6667, 1.0, 0.4959], ["C", 0.8333, 0.3333, 0.4959], ["C", 0.0, 0.6667, 0.4959], ["C", 0.0, 0.1667, 0.4959], ["Si", 0.1667, 0.5, 0.4572], ["Si", 0.3333, 0.8333, 0.4572], ["Si", 0.1667, 1.0, 0.4572], ["Si", 0.3333, 0.3333, 0.4572], ["Si", 0.5, 0.6667, 0.4572], ["Si", 0.5, 0.1667, 0.4572], ["Si", 0.6667, 0.5, 0.4572], ["Si", 0.8333, 0.8333, 0.4572], ["Si", 0.6667, 1.0, 0.4572], ["Si", 0.8333, 0.3333, 0.4572], ["Si", 0.0, 0.6667, 0.4572], ["Si", 0.0, 0.1667, 0.4572], ["C", 0.1667, 0.6667, 0.4443], ["C", 0.3333, 0.0, 0.4443], ["C", 0.1667, 0.1667, 0.4443], ["C", 0.3333, 0.5, 0.4443], ["C", 0.5, 0.8333, 0.4443], ["C", 0.5, 0.3333, 0.4443], ["C", 0.6667, 0.6667, 0.4443], ["C", 0.8333, 0.0, 0.4443], ["C", 0.6667, 0.1667, 0.4443], ["C", 0.8333, 0.5, 0.4443], ["C", 0.0, 0.8333, 0.4443], ["C", 0.0, 0.3333, 0.4443], ["Si", 0.1667, 0.6667, 0.4057], ["Si", 0.3333, 0.0, 0.4057], ["Si", 0.1667, 0.1667, 0.4057], ["Si", 0.3333, 0.5, 0.4057], ["Si", 0.5, 0.8333, 0.4057], ["Si", 0.5, 0.3333, 0.4057], ["Si", 0.6667, 0.6667, 0.4057], ["Si", 0.8333, 0.0, 0.4057], ["Si", 0.6667, 0.1667, 0.4057], ["Si", 0.8333, 0.5, 0.4057], ["Si", 0.0, 0.8333, 0.4057], ["Si", 0.0, 0.3333, 0.4057], ["C", 1.0, 0.5, 0.393], ["C", 0.1667, 0.8333, 0.393], ["C", 0.0, 0.0, 0.393], ["C", 0.1667, 0.3333, 0.393], ["C", 0.3333, 0.6667, 0.393], ["C", 0.3333, 0.1667, 0.393], ["C", 0.5, 0.5, 0.393], ["C", 0.6667, 0.8333, 0.393], ["C", 0.5, 1.0, 0.393], ["C", 0.6667, 0.3333, 0.393], ["C", 0.8333, 0.6667, 0.393], ["C", 0.8333, 0.1667, 0.393], ["Si", 1.0, 0.5, 0.3543], ["Si", 0.1667, 0.8333, 0.3543], ["Si", 0.0, 0.0, 0.3543], ["Si", 0.1667, 0.3333, 0.3543], ["Si", 0.3333, 0.6667, 0.3543], ["Si", 0.3333, 0.1667, 0.3543], ["Si", 0.5, 0.5, 0.3543], ["Si", 0.6667, 0.8333, 0.3543], ["Si", 0.5, 1.0, 0.3543], ["Si", 0.6667, 0.3333, 0.3543], ["Si", 0.8333, 0.6667, 0.3543], ["Si", 0.8333, 0.1667, 0.3543], ["C", 0.1667, 0.6667, 0.3414], ["C", 0.3333, 0.0, 0.3414], ["C", 0.1667, 0.1667, 0.3414], ["C", 0.3333, 0.5, 0.3414], ["C", 0.5, 0.8333, 0.3414], ["C", 0.5, 0.3333, 0.3414], ["C", 0.6667, 0.6667, 0.3414], ["C", 0.8333, 0.0, 0.3414], ["C", 0.6667, 0.1667, 0.3414], ["C", 0.8333, 0.5, 0.3414], ["C", 0.0, 0.8333, 0.3414], ["C", 0.0, 0.3333, 0.3414], ["H", 0.1667, 0.6667, 0.3195], ["H", 0.3333, 0.0, 0.3195], ["H", 0.1667, 0.1667, 0.3195], ["H", 0.3333, 0.5, 0.3195], ["H", 0.5, 0.8333, 0.3195], ["H", 0.5, 0.3333, 0.3195], ["H", 0.6667, 0.6667, 0.3195], ["H", 0.8333, 0.0, 0.3195], ["H", 0.6667, 0.1667, 0.3195], ["H", 0.8333, 0.5, 0.3195], ["H", 0.0, 0.8333, 0.3195], ["H", 0.0, 0.3333, 0.3195], ["Si", 0.0089, 0.5047, 0.9991], ["Si", 0.171, 0.8371, 0.0027], ["Si", 0.9979, 0.9933, 0.0005], ["Si", 0.1624, 0.3281, 0.0001], ["Si", 0.3299, 0.6639, 0.001], ["Si", 0.3332, 0.1572, 0.9981], ["Si", 0.4979, 0.4971, 0.9999], ["Si", 0.6674, 0.832, 0.0006], ["Si", 0.5045, 0.0007, 0.0007], ["Si", 0.6631, 0.3284, 0.999], ["Si", 0.8387, 0.6725, 0.999], ["Si", 0.8383, 0.1686, 0.0008], ["C", 0.1676, 0.6685, 0.0141], ["C", 0.3382, 0.0, 0.0144], ["C", 0.1673, 0.1625, 0.0113], ["C", 0.3309, 0.4963, 0.0125], ["C", 0.5, 0.8312, 0.0122], ["C", 0.4977, 0.3301, 0.012], ["C", 0.6674, 0.6645, 0.0122], ["C", 0.8341, 0.9993, 0.0129], ["C", 0.6716, 0.1675, 0.0131], ["C", 0.8345, 0.4995, 0.0094], ["C", 0.0015, 0.8322, 0.0143], ["C", 0.002, 0.3358, 0.0134], ["Si", 0.1666, 0.6668, 0.052], ["Si", 0.3344, 0.0004, 0.052], ["Si", 0.1675, 0.1658, 0.0509], ["Si", 0.3324, 0.4988, 0.0513], ["Si", 0.4996, 0.8332, 0.0513], ["Si", 0.4988, 0.3321, 0.0509], ["Si", 0.667, 0.6661, 0.0511], ["Si", 0.8335, 0.9999, 0.0515], ["Si", 0.6678, 0.1671, 0.0515], ["Si", 0.8333, 0.4997, 0.0504], ["Si", 0.9999, 0.833, 0.052], ["Si", 0.0003, 0.3342, 0.0516], ["C", 0.1667, 0.5, 0.0642], ["C", 0.3333, 0.8333, 0.0642], ["C", 0.1667, 1.0, 0.0642], ["C", 0.3333, 0.3333, 0.0642], ["C", 0.5, 0.6667, 0.0642], ["C", 0.5, 0.1667, 0.0642], ["C", 0.6667, 0.5, 0.0642], ["C", 0.8333, 0.8333, 0.0642], ["C", 0.6667, 1.0, 0.0642], ["C", 0.8333, 0.3333, 0.0642], ["C", 0.0, 0.6667, 0.0642], ["C", 0.0, 0.1667, 0.0642], ["Si", 0.1667, 0.5, 0.1029], ["Si", 0.3333, 0.8333, 0.1029], ["Si", 0.1667, 1.0, 0.1029], ["Si", 0.3333, 0.3333, 0.1029], ["Si", 0.5, 0.6667, 0.1029], ["Si", 0.5, 0.1667, 0.1029], ["Si", 0.6667, 0.5, 0.1029], ["Si", 0.8333, 0.8333, 0.1029], ["Si", 0.6667, 1.0, 0.1029], ["Si", 0.8333, 0.3333, 0.1029], ["Si", 0.0, 0.6667, 0.1029], ["Si", 0.0, 0.1667, 0.1029], ["C", 0.1667, 0.6667, 0.1158], ["C", 0.3333, 0.0, 0.1158], ["C", 0.1667, 0.1667, 0.1158], ["C", 0.3333, 0.5, 0.1158], ["C", 0.5, 0.8333, 0.1158], ["C", 0.5, 0.3333, 0.1158], ["C", 0.6667, 0.6667, 0.1158], ["C", 0.8333, 0.0, 0.1158], ["C", 0.6667, 0.1667, 0.1158], ["C", 0.8333, 0.5, 0.1158], ["C", 0.0, 0.8333, 0.1158], ["C", 0.0, 0.3333, 0.1158], ["Si", 0.1667, 0.6667, 0.1544], ["Si", 0.3333, 0.0, 0.1544], ["Si", 0.1667, 0.1667, 0.1544], ["Si", 0.3333, 0.5, 0.1544], ["Si", 0.5, 0.8333, 0.1544], ["Si", 0.5, 0.3333, 0.1544], ["Si", 0.6667, 0.6667, 0.1544], ["Si", 0.8333, 0.0, 0.1544], ["Si", 0.6667, 0.1667, 0.1544], ["Si", 0.8333, 0.5, 0.1544], ["Si", 0.0, 0.8333, 0.1544], ["Si", 0.0, 0.3333, 0.1544], ["C", 1.0, 0.5, 0.1672], ["C", 0.1667, 0.8333, 0.1672], ["C", 0.0, 0.0, 0.1672], ["C", 0.1667, 0.3333, 0.1672], ["C", 0.3333, 0.6667, 0.1672], ["C", 0.3333, 0.1667, 0.1672], ["C", 0.5, 0.5, 0.1672], ["C", 0.6667, 0.8333, 0.1672], ["C", 0.5, 1.0, 0.1672], ["C", 0.6667, 0.3333, 0.1672], ["C", 0.8333, 0.6667, 0.1672], ["C", 0.8333, 0.1667, 0.1672], ["Si", 1.0, 0.5, 0.2059], ["Si", 0.1667, 0.8333, 0.2059], ["Si", 0.0, 0.0, 0.2059], ["Si", 0.1667, 0.3333, 0.2059], ["Si", 0.3333, 0.6667, 0.2059], ["Si", 0.3333, 0.1667, 0.2059], ["Si", 0.5, 0.5, 0.2059], ["Si", 0.6667, 0.8333, 0.2059], ["Si", 0.5, 1.0, 0.2059], ["Si", 0.6667, 0.3333, 0.2059], ["Si", 0.8333, 0.6667, 0.2059], ["Si", 0.8333, 0.1667, 0.2059], ["C", 0.1667, 0.6667, 0.2188], ["C", 0.3333, 0.0, 0.2188], ["C", 0.1667, 0.1667, 0.2188], ["C", 0.3333, 0.5, 0.2188], ["C", 0.5, 0.8333, 0.2188], ["C", 0.5, 0.3333, 0.2188], ["C", 0.6667, 0.6667, 0.2188], ["C", 0.8333, 0.0, 0.2188], ["C", 0.6667, 0.1667, 0.2188], ["C", 0.8333, 0.5, 0.2188], ["C", 0.0, 0.8333, 0.2188], ["C", 0.0, 0.3333, 0.2188], ["H", 0.1667, 0.6667, 0.2406], ["H", 0.3333, 0.0, 0.2406], ["H", 0.1667, 0.1667, 0.2406], ["H", 0.3333, 0.5, 0.2406], ["H", 0.5, 0.8333, 0.2406], ["H", 0.5, 0.3333, 0.2406], ["H", 0.6667, 0.6667, 0.2406], ["H", 0.8333, 0.0, 0.2406], ["H", 0.6667, 0.1667, 0.2406], ["H", 0.8333, 0.5, 0.2406], ["H", 0.0, 0.8333, 0.2406], ["H", 0.0, 0.3333, 0.2406], ["O", 0.8629, 0.0851, 0.6347], ["B", 0.2236, 0.278, 0.7635], ["O", 0.2504, 0.1369, 0.8413], ["O", 0.9353, 0.4385, 0.6798], ["B", 0.5864, 0.397, 0.6625], ["O", 0.8661, 0.1811, 0.967], ["O", 0.1923, 0.6626, 0.9279], ["O", 0.309, 0.6533, 0.9679], ["B", 0.5481, 0.1463, 0.856], ["O", 0.582, 0.6677, 0.9313], ["O", 0.1371, 0.1759, 0.7446], ["B", 0.1211, 0.6504, 0.7795], ["O", 0.3117, 0.2543, 0.7803], ["O", 0.2643, 0.0713, 0.7225], ["O", 0.7287, 0.4636, 0.6714], ["B", 0.2608, 0.9664, 0.9513], ["B", 0.597, 0.7641, 0.6949], ["B", 0.1167, 0.0253, 0.8338], ["N", 0.0297, 0.3501, 0.6264], ["O", 0.2337, 0.3367, 0.6934], ["N", 0.3495, 0.1186, 0.9627], ["O", 0.4397, 0.0023, 0.8561], ["O", 0.1702, 0.468, 0.7245], ["O", 0.5057, 0.2399, 0.847], ["B", 0.2289, 0.6163, 0.8817], ["B", 0.7014, 0.9724, 0.7293], ["O", 0.9892, 0.8499, 0.9267], ["B", 0.8727, 0.8798, 0.7345], ["O", 0.73, 0.5478, 0.7638], ["B", 0.4661, 0.323, 0.8939], ["O", 0.193, 0.9841, 0.633], ["B", 0.9776, 0.4505, 0.6191], ["O", 0.0222, 0.0221, 0.6562], ["O", 0.4838, 0.4901, 0.9669], ["B", 0.5012, 0.1533, 0.9621], ["O", 0.1769, 0.8534, 0.9694], ["O", 0.1849, 0.7772, 0.7941], ["B", 0.4023, 0.1173, 0.7317], ["O", 0.6888, 0.1934, 0.8634], ["O", 0.3037, 0.1247, 0.5934], ["O", 0.6839, 0.8058, 0.672], ["O", 0.7401, 0.2245, 0.6962], ["O", 0.9898, 0.9709, 0.967], ["O", 0.4814, 0.8772, 0.6326], ["O", 0.807, 0.8384, 0.6323], ["O", 0.4136, 0.4001, 0.8828], ["O", 0.6752, 0.0809, 0.7362], ["O", 0.219, 0.4012, 0.7678], ["O", 0.0976, 0.9181, 0.8165], ["B", 0.1018, 0.8516, 0.9116], ["B", 0.9511, 0.8416, 0.9532], ["N", 0.4907, 0.9722, 0.5929], ["O", 0.4368, 0.1444, 0.7586], ["B", 0.8191, 0.8301, 0.6002], ["O", 0.5966, 0.4904, 0.7236], ["O", 0.5057, 0.6229, 0.7008], ["B", 0.5277, 0.5075, 0.7014], ["N", 0.4775, 0.4006, 0.6796], ["B", 0.3553, 0.4708, 0.8977], ["B", 0.6711, 0.7523, 0.6463], ["B", 0.908, 0.0722, 0.8515], ["O", 0.1754, 0.3192, 0.5925], ["O", 0.4453, 0.8497, 0.9256], ["B", 0.4471, 0.5378, 0.6188], ["B", 0.5345, 0.0165, 0.6206], ["B", 0.1316, 0.3574, 0.7061], ["B", 0.9968, 0.2379, 0.9547], ["O", 0.0477, 0.5249, 0.9661], ["O", 0.957, 0.9645, 0.5932], ["O", 0.6066, 0.8699, 0.7115], ["O", 0.7935, 0.0686, 0.8373], ["B", 0.3803, 0.175, 0.7808], ["B", 0.1823, 0.6156, 0.9535], ["B", 0.4745, 0.5404, 0.942], ["B", 0.1653, 0.068, 0.6502], ["O", 0.9966, 0.2278, 0.9256], ["O", 0.5544, 0.3432, 0.6365], ["B", 0.2999, 0.8071, 0.9168], ["O", 0.0937, 0.5755, 0.8743], ["O", 0.2062, 0.6139, 0.764], ["B", 0.4349, 0.8309, 0.6056], ["B", 0.1441, 0.8163, 0.818], ["O", 0.5141, 0.2537, 0.9052], ["B", 0.4332, 0.8973, 0.8729], ["O", 0.5636, 0.9168, 0.8824], ["O", 0.0165, 0.928, 0.7309], ["O", 0.8413, 0.1809, 0.5936], ["O", 0.3057, 0.4738, 0.629], ["O", 0.8235, 0.7018, 0.5932], ["B", 0.139, 0.7345, 0.8704], ["B", 0.322, 0.3082, 0.6774], ["B", 0.2239, 0.9909, 0.606], ["O", 0.129, 0.3048, 0.9665], ["B", 0.3821, 0.1696, 0.831], ["O", 0.5947, 0.1481, 0.6323], ["O", 0.672, 0.8403, 0.9677], ["O", 0.9989, 0.03, 0.8441], ["B", 0.6, 0.27, 0.6205], ["O", 0.6902, 0.9144, 0.9218], ["O", 0.6468, 0.3134, 0.5946], ["N", 0.2476, 0.9161, 0.9231], ["O", 0.0658, 0.7898, 0.8863], ["O", 0.8207, 0.9712, 0.7393], ["O", 0.9855, 0.2696, 0.7007], ["B", 0.8518, 0.5581, 0.7721], ["B", 0.8469, 0.457, 0.6619], ["B", 0.7711, 0.1337, 0.86], ["O", 0.1762, 0.8617, 0.5926], ["O", 0.0128, 0.5176, 0.5943], ["O", 0.3588, 0.6975, 0.5939], ["O", 0.3577, 0.4603, 0.9256], ["N", 0.2977, 0.7804, 0.8836], ["N", 0.9679, 0.5619, 0.779], ["B", 0.9036, 0.9886, 0.6415], ["O", 0.5062, 0.1344, 0.7134], ["B", 0.9381, 0.1784, 0.9029], ["O", 0.2747, 0.1896, 0.6609], ["B", 0.9133, 0.204, 0.6179], ["B", 0.6488, 0.8061, 0.9411], ["B", 0.5638, 0.8935, 0.9101], ["B", 0.7023, 0.5945, 0.7393], ["B", 0.194, 0.4932, 0.7519], ["O", 0.6914, 0.8342, 0.5912], ["O", 0.4052, 0.1344, 0.8054], ["O", 0.7773, 0.7342, 0.7313], ["B", 0.1746, 0.3856, 0.6164], ["B", 0.8875, 0.3096, 0.6933], ["O", 0.6208, 0.2893, 0.9663], ["O", 0.1525, 0.7619, 0.8418], ["O", 0.2949, 0.5348, 0.8837], ["O", 0.4845, 0.5047, 0.5944], ["B", 0.6396, 0.1462, 0.7158], ["O", 0.5553, 0.6367, 0.636], ["O", 0.8627, 0.7095, 0.966], ["N", 0.8914, 0.1408, 0.8775], ["O", 0.5177, 0.0326, 0.9675], ["B", 0.1405, 0.06, 0.7331], ["O", 0.8802, 0.4699, 0.6346]]}, "definitions": "The barrier for holes is the channel's valence edge less the insulator's, and that for electrons is the insulator's conduction edge less the channel's. By our own rule, the glass's valence edge passes over one filled level for every 20 anions, which in oxides usually puts it 0.2 to 0.7 eV under the highest, and with nitrogen can put it further. Its conduction edge passes over up to as many empty levels that are spread over fewer than ten atoms.", "run_times": ["r²SCAN and HSE06 on the channel's crystal (8 atoms): 8 s on 16 vCPUs (Intel Xeon).", "melt, quench and vibrations of the glass with PET-MAD, 6 runs (136 atoms): 3,116 to 3,662 s each on 4 vCPUs (AMD EPYC).", "r²SCAN relaxation of the glass in the DFT code, 6 runs (136 atoms): 267 to 614 s each on 16 vCPUs (AMD EPYC).", "levels of the glass in the DFT code, once with HSE06 and twice with dielectric-dependent PBE0, 6 runs (136 atoms): 263 to 459 s each on 16 vCPUs (AMD EPYC, Intel Xeon).", "melt and quench of the insulator on the channel with PET-MAD, 10 runs (306 atoms): 1,267 to 2,378 s each on 16 vCPUs (AMD EPYC).", "r²SCAN relaxation of the stack in the DFT code, 10 runs (402 atoms): 190 to 589 s each on 16 vCPUs (AMD EPYC, Intel Xeon)."]}